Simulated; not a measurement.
{"formula": "Fe3Al3Si2", "space_group": "P-1", "property": "surface energy and work function", "of": {"face": "(1 0 -1)", "termination": "FeSi, with Al at 0.09 Å beneath it as cut"}, "method": {"name": "r²SCAN on a slab", "program": "dft", "known_error": "In our r²SCAN tests on four faces of Fe and Ni, work functions were 0.25 to 1.0 eV too low, and Fe's mean surface energy matched measurement; other magnets' are untested."}, "notes": ["The slab was started in the crystal's magnetic order, and no other was tried at the face.", "The surface stress is rough: in our test on one face of a metal, it went from 0.8 to 1.9 N/m with the mesh and the thickness.", "The moments are sizes, for each element's outermost atoms, however deep those lie. Each is within a sphere whose radius is about 0.4 of its atom's shortest bond, so a change in that bond at the face changes the value by that alone.", "The cut breaks 12.7 Al–Al (2.58 to 2.81 Å), 12.7 Al–Si (2.59 to 2.81 Å), 12.7 Fe–Al (2.52 to 2.71 Å), 8.5 Fe–Si (2.37 Å), 2.1 Fe–Fe (2.40 Å) and 2.1 Si–Si (2.43 Å) bonds per nm², besides 4.2 Al–Si (2.88 Å) contacts, for the two new faces together.", "The slab is bare and stoichiometric. A learned potential (PET-OMat) chose its cut and starting positions, from which r²SCAN relaxed it. A reconstruction may have been missed, and no other thickness was tried.", "The remaining notes are on the crystal's structure and ground state.", "r²SCAN puts the magnetic metals Cr, Fe and Co too low in energy beside many of their compounds, so one that has been made can seem unstable, most of all where that element is among its competing phases.", "r²SCAN can give a metal moments that are too large, or that the real one lacks, and can choose the wrong order."], "values": {"surface_energy_J_per_m2": 1.53, "work_function_eV": 4.09, "tensile_surface_stress_averaged_over_directions_N_per_m": 1.3, "outer_atoms_move_out_from_slab_middle_A": {"Si": -0.06, "Fe": -0.09}, "moment_within_spheres_of_topmost_atoms_μB": {"Fe": 2.58}, "their_moment_within_spheres_in_the_crystal_μB": {"Fe": 1.63}}, "structure": {"cell": {"a": 4.656, "b": 6.196, "c": 7.367, "alpha": 103.99, "beta": 99.92, "gamma": 97.73}, "sites": [["Fe", "2i", 0.0701, 0.3286, 0.4204], ["Fe", "2i", 0.1384, 0.3382, 0.0468], ["Fe", "2i", 0.2745, 0.9917, 0.2325], ["Al", "2i", 0.2183, 0.9564, 0.891], ["Al", "2i", 0.2813, 0.0531, 0.5704], ["Al", "2i", 0.4572, 0.6165, 0.6712], ["Si", "2i", 0.0465, 0.6459, 0.2747], ["Si", "2i", 0.4138, 0.6735, 0.0653]], "relaxed_in": "r²SCAN", "starting_structure": "a calculated one from the Alexandria database", "slab": {"atoms": 96, "thickness_A": 12.7, "surface_cell": {"a": 8.01, "b": 12.39, "gamma": 72.5}}}, "ground_state": {"method": "r²SCAN", "program": "dft", "energy_above_hull_meV_per_atom": 95, "magnetic_order": "antiferromagnetic"}, "run_times": {"this_property": ["The learned potential PET-OMat, first guess at the structure, which DFT may not use (32 atoms): 15 s on 4 vCPUs (AMD EPYC).", "The learned potential PET-OMat, screening and relaxations of candidate slabs, 4 runs: from 50 s (at most 96 atoms, 1 face) to 5.8 min (at most 96 atoms, 12 faces) on 16 vCPUs, summing to 11 min.", "r²SCAN relaxation in a fixed cell, 4 runs (spin-polarised, cell with vacuum): from 4.2 min (64 atoms, 20 k-points, 7 steps) to 7.2 min (96 atoms, 15 k-points, 6 steps) on 16 vCPUs (Intel Xeon), summing to 23 min.", "r²SCAN single point, 5 runs (spin-polarised): from 2.3 min (32 atoms, 462 k-points) to 14 min (64 atoms, 56 k-points, cell with vacuum) on 16 vCPUs, summing to 34 min.", "r²SCAN single point, 2 runs (spin-polarised): 10 s (32 atoms, 560 k-points) and 16 s (64 atoms, 56 k-points, cell with vacuum) on one H100 GPU.", "Together these used 18 vCPU-hours and 26 s of an H100.", "These runs were for 4 cuts of its faces together."]}}